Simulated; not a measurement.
{"formula": "LaZr2Co2", "space_group": "I4/mmm", "property": "altermagnetism and spin splitting", "method": {"name": "r²SCAN", "program": "dft", "known_error": "Its classing of a given order agreed with a second analysis for all 137 antiferromagnets in our tests, so it is as sure as the calculated order and structure."}, "notes": ["The remaining notes are on the crystal's structure and ground state.", "r²SCAN puts the magnetic metals Cr, Fe and Co too low in energy beside many of their compounds, so one that has been made can seem unstable, most of all where that element is among its competing phases."], "caution": "The crystal's structure or ground state is in some doubt; see the notes after the results.", "structure": {"cell": {"a": 4.474, "c": 10.181}, "sites": [["La", "2a", 0, 0, 0], ["Zr", "4d", 0, 0.5, 0.25], ["Co", "4e", 0, 0, 0.3858]], "relaxed_in": "r²SCAN", "starting_structure": "a calculated one from the Alexandria database"}, "values": {"is_altermagnet": false, "largest_spin_moment_within_a_sphere_μB": 0.57}, "ground_state": {"method": "r²SCAN", "program": "dft", "energy_above_hull_meV_per_atom": 202, "magnetic_order": "antiferromagnetic", "kind_of_order_is_decided_in_this_method": false}, "notes_on_the_results": {"notes": ["In the calculated order, spins are opposed in all of the Co–Co pairs at 2.33 Å. The real crystal's pattern can be another.", "It isn't an altermagnet, since an inversion takes one spin's atoms to the other's, which makes the two spins' bands the same at every k-point. None of the orders that were searched is one.", "The remaining notes are on the crystal's structure and ground state.", "The magnetic order is undecided, since the lowest states are too close to rank with confidence. DFT often gives a metal weak moments that the real one lacks, so this one's may not be real."]}}